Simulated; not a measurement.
{"material": "amorphous Y₂Zn₂O₅ on 4H-SiC", "family": "amorphous insulators on GaN and silicon carbide", "design": {"channel": "4H-SiC", "host": "Y", "guest": "Zn", "share": 0.5, "nitrogen": 0}, "what": "one periodic stack of amorphous Y₂Zn₂O₅ and 4H-SiC(0001), with two interfaces", "formula": "Y24Zn24C120H24O72Si120", "method": "Quenched from the melt with the learned potential PET-MAD, and partly relaxed in r²SCAN with the channel's inner planes held. The barriers use this stack's line-up, HSE06 edges for the channel, and dielectric-dependent PBE0 edges for the vibrating glass. The channel is two mirrored halves, whose backs are capped with hydrogen and face each other across a gap.", "check_against_measurements": {"summary": "Barriers for holes were compared with 18 photoemission values from three groups, mostly of simple oxides on GaN. A change of insulator within one group's values was 0.63 eV off, against 1.03 eV for predicting no change, but among the metal oxides alone it was hardly better than predicting no change. Barriers for electrons failed the same check (1.6 eV off, no better than no change), and oxynitrides, the interface's own dipole and the other properties are unchecked.", "properties": {"barrier for holes": {"bar": "missed, with an error in a change of 0.63 eV, where 0.5 was allowed and predicting no change gives 1.03", "least_change_taken_as_resolved": "0.65 eV"}}, "failed": {"barrier for electrons": "an error in a change of 1.63 eV, against a bar of 0.50 and 1.60 for predicting no change"}}, "known_limit": "Against 12 measured cases on GaN and SiC, ten of this method's conduction edges were within about 0.8 eV, as often high as low. MgO's was about 3 eV too low, and that of an oxide of Al and Ti 1.5 eV too high. So a change in the barrier for electrons between insulators was no better than predicting none.", "caveats": ["By our own rule, a cell is partly crystallised if its cations' strongest Bragg peak is over half a perfect crystal's. Glassy ones have 0.15 to 0.4 of it, and some lie between.", "The hybrid's gaps of these glasses can miss those of real films by about 2 eV either way. Silica's is 9.9 eV against a measured 8.9 (Afanas'ev and Stesmans, 2000), and MgO's barriers on GaN are 2.3 eV for holes and 0.1 for electrons, against a measured 1.2 and 2.8 (Supardan and colleagues, 2019)."], "quench_ps": 14.1, "partly_crystallised": false, "strongest_bragg_peak_of_the_cations": 0.184, "barriers_ev": {"electrons": -0.979, "holes": 2.378}, "r2scan_gap_at_one_k_point_ev": 1.521, "largest_force_left_ev_angstrom": 0.045, "structure_from_learned_potential": {"lattice_angstrom": [[9.228, 5.328, 0.0], [-9.228, 5.328, 0.0], [0.0, 0.0, 47.102]], "sites_fractional": [["Si", 0.0011, 0.5, 0.5823], ["Si", 0.1635, 0.8361, 0.5812], ["Si", 0.0021, 0.0048, 0.5818], ["Si", 0.167, 0.3353, 0.5822], ["Si", 0.3307, 0.668, 0.5819], ["Si", 0.334, 0.1702, 0.5807], ["Si", 0.4982, 0.5063, 0.5818], ["Si", 0.6631, 0.8369, 0.5835], ["Si", 0.496, 0.0019, 0.5815], ["Si", 0.6679, 0.3376, 0.5832], ["Si", 0.8323, 0.6728, 0.5827], ["Si", 0.8315, 0.1701, 0.5831], ["C", 0.1651, 0.6692, 0.5687], ["C", 0.3306, 0.0016, 0.568], ["C", 0.1671, 0.1692, 0.5681], ["C", 0.3317, 0.5027, 0.5682], ["C", 0.4986, 0.8354, 0.5687], ["C", 0.5015, 0.3386, 0.5689], ["C", 0.6659, 0.6718, 0.5692], ["C", 0.8321, 0.0023, 0.5698], ["C", 0.6651, 0.1695, 0.5692], ["C", 0.8342, 0.5044, 0.5697], ["C", 0.9985, 0.8365, 0.5683], ["C", 0.9988, 0.3336, 0.5686], ["Si", 0.1663, 0.6669, 0.5285], ["Si", 0.3327, 0.0, 0.5281], ["Si", 0.1665, 0.167, 0.5283], ["Si", 0.3329, 0.5004, 0.5284], ["Si", 0.5001, 0.8335, 0.5286], ["Si", 0.5005, 0.3344, 0.5286], ["Si", 0.6666, 0.6678, 0.5288], ["Si", 0.8329, 0.0003, 0.529], ["Si", 0.6666, 0.1674, 0.5288], ["Si", 0.8334, 0.5007, 0.529], ["Si", 0.9996, 0.8337, 0.5283], ["Si", 0.9995, 0.3331, 0.5287], ["C", 0.1667, 0.5, 0.5151], ["C", 0.3333, 0.8333, 0.5151], ["C", 0.1667, 1.0, 0.5151], ["C", 0.3333, 0.3333, 0.5151], ["C", 0.5, 0.6667, 0.5151], ["C", 0.5, 0.1667, 0.5151], ["C", 0.6667, 0.5, 0.5151], ["C", 0.8333, 0.8333, 0.5151], ["C", 0.6667, 1.0, 0.5151], ["C", 0.8333, 0.3333, 0.5151], ["C", 0.0, 0.6667, 0.5151], ["C", 0.0, 0.1667, 0.5151], ["Si", 0.1667, 0.5, 0.4749], ["Si", 0.3333, 0.8333, 0.4749], ["Si", 0.1667, 1.0, 0.4749], ["Si", 0.3333, 0.3333, 0.4749], ["Si", 0.5, 0.6667, 0.4749], ["Si", 0.5, 0.1667, 0.4749], ["Si", 0.6667, 0.5, 0.4749], ["Si", 0.8333, 0.8333, 0.4749], ["Si", 0.6667, 1.0, 0.4749], ["Si", 0.8333, 0.3333, 0.4749], ["Si", 0.0, 0.6667, 0.4749], ["Si", 0.0, 0.1667, 0.4749], ["C", 0.1667, 0.6667, 0.4615], ["C", 0.3333, 0.0, 0.4615], ["C", 0.1667, 0.1667, 0.4615], ["C", 0.3333, 0.5, 0.4615], ["C", 0.5, 0.8333, 0.4615], ["C", 0.5, 0.3333, 0.4615], ["C", 0.6667, 0.6667, 0.4615], ["C", 0.8333, 0.0, 0.4615], ["C", 0.6667, 0.1667, 0.4615], ["C", 0.8333, 0.5, 0.4615], ["C", 0.0, 0.8333, 0.4615], ["C", 0.0, 0.3333, 0.4615], ["Si", 0.1667, 0.6667, 0.4214], ["Si", 0.3333, 0.0, 0.4214], ["Si", 0.1667, 0.1667, 0.4214], ["Si", 0.3333, 0.5, 0.4214], ["Si", 0.5, 0.8333, 0.4214], ["Si", 0.5, 0.3333, 0.4214], ["Si", 0.6667, 0.6667, 0.4214], ["Si", 0.8333, 0.0, 0.4214], ["Si", 0.6667, 0.1667, 0.4214], ["Si", 0.8333, 0.5, 0.4214], ["Si", 0.0, 0.8333, 0.4214], ["Si", 0.0, 0.3333, 0.4214], ["C", 1.0, 0.5, 0.4082], ["C", 0.1667, 0.8333, 0.4082], ["C", 0.0, 0.0, 0.4082], ["C", 0.1667, 0.3333, 0.4082], ["C", 0.3333, 0.6667, 0.4082], ["C", 0.3333, 0.1667, 0.4082], ["C", 0.5, 0.5, 0.4082], ["C", 0.6667, 0.8333, 0.4082], ["C", 0.5, 1.0, 0.4082], ["C", 0.6667, 0.3333, 0.4082], ["C", 0.8333, 0.6667, 0.4082], ["C", 0.8333, 0.1667, 0.4082], ["Si", 1.0, 0.5, 0.368], ["Si", 0.1667, 0.8333, 0.368], ["Si", 0.0, 0.0, 0.368], ["Si", 0.1667, 0.3333, 0.368], ["Si", 0.3333, 0.6667, 0.368], ["Si", 0.3333, 0.1667, 0.368], ["Si", 0.5, 0.5, 0.368], ["Si", 0.6667, 0.8333, 0.368], ["Si", 0.5, 1.0, 0.368], ["Si", 0.6667, 0.3333, 0.368], ["Si", 0.8333, 0.6667, 0.368], ["Si", 0.8333, 0.1667, 0.368], ["C", 0.1667, 0.6667, 0.3546], ["C", 0.3333, 0.0, 0.3546], ["C", 0.1667, 0.1667, 0.3546], ["C", 0.3333, 0.5, 0.3546], ["C", 0.5, 0.8333, 0.3546], ["C", 0.5, 0.3333, 0.3546], ["C", 0.6667, 0.6667, 0.3546], ["C", 0.8333, 0.0, 0.3546], ["C", 0.6667, 0.1667, 0.3546], ["C", 0.8333, 0.5, 0.3546], ["C", 0.0, 0.8333, 0.3546], ["C", 0.0, 0.3333, 0.3546], ["H", 0.1667, 0.6667, 0.3319], ["H", 0.3333, 0.0, 0.3319], ["H", 0.1667, 0.1667, 0.3319], ["H", 0.3333, 0.5, 0.3319], ["H", 0.5, 0.8333, 0.3319], ["H", 0.5, 0.3333, 0.3319], ["H", 0.6667, 0.6667, 0.3319], ["H", 0.8333, 0.0, 0.3319], ["H", 0.6667, 0.1667, 0.3319], ["H", 0.8333, 0.5, 0.3319], ["H", 0.0, 0.8333, 0.3319], ["H", 0.0, 0.3333, 0.3319], ["Si", 0.004, 0.5021, 0.0002], ["Si", 0.1649, 0.8325, 0.9987], ["Si", 0.0044, 0.003, 0.0013], ["Si", 0.1716, 0.34, 0.0002], ["Si", 0.3391, 0.6724, 0.0018], ["Si", 0.3352, 0.1715, 0.9996], ["Si", 0.5029, 0.5011, 0.9991], ["Si", 0.6733, 0.8394, 0.9999], ["Si", 0.5001, 0.0027, 0.9987], ["Si", 0.6689, 0.3343, 0.9988], ["Si", 0.8351, 0.6663, 0.9991], ["Si", 0.8439, 0.1721, 0.0002], ["C", 0.1693, 0.6696, 0.0134], ["C", 0.3332, 0.0017, 0.0123], ["C", 0.1701, 0.1716, 0.0135], ["C", 0.3386, 0.5036, 0.0136], ["C", 0.5063, 0.84, 0.0133], ["C", 0.5034, 0.3357, 0.0128], ["C", 0.6691, 0.6692, 0.0123], ["C", 0.8373, 0.0028, 0.0139], ["C", 0.6704, 0.1681, 0.012], ["C", 0.835, 0.5005, 0.0128], ["C", 0.0002, 0.8329, 0.0132], ["C", 0.0053, 0.3378, 0.014], ["Si", 0.1668, 0.6673, 0.0534], ["Si", 0.3332, 0.0001, 0.0529], ["Si", 0.1674, 0.1677, 0.0535], ["Si", 0.3343, 0.5003, 0.0535], ["Si", 0.5015, 0.835, 0.0534], ["Si", 0.5007, 0.3338, 0.0531], ["Si", 0.667, 0.667, 0.053], ["Si", 0.8336, 0.0002, 0.0537], ["Si", 0.6671, 0.1669, 0.0528], ["Si", 0.8334, 0.5, 0.0531], ["Si", 1.0, 0.8328, 0.0533], ["Si", 0.0009, 0.3341, 0.0537], ["C", 0.1667, 0.5, 0.0667], ["C", 0.3333, 0.8333, 0.0667], ["C", 0.1667, 1.0, 0.0667], ["C", 0.3333, 0.3333, 0.0667], ["C", 0.5, 0.6667, 0.0667], ["C", 0.5, 0.1667, 0.0667], ["C", 0.6667, 0.5, 0.0667], ["C", 0.8333, 0.8333, 0.0667], ["C", 0.6667, 1.0, 0.0667], ["C", 0.8333, 0.3333, 0.0667], ["C", 0.0, 0.6667, 0.0667], ["C", 0.0, 0.1667, 0.0667], ["Si", 0.1667, 0.5, 0.1069], ["Si", 0.3333, 0.8333, 0.1069], ["Si", 0.1667, 1.0, 0.1069], ["Si", 0.3333, 0.3333, 0.1069], ["Si", 0.5, 0.6667, 0.1069], ["Si", 0.5, 0.1667, 0.1069], ["Si", 0.6667, 0.5, 0.1069], ["Si", 0.8333, 0.8333, 0.1069], ["Si", 0.6667, 1.0, 0.1069], ["Si", 0.8333, 0.3333, 0.1069], ["Si", 0.0, 0.6667, 0.1069], ["Si", 0.0, 0.1667, 0.1069], ["C", 0.1667, 0.6667, 0.1203], ["C", 0.3333, 0.0, 0.1203], ["C", 0.1667, 0.1667, 0.1203], ["C", 0.3333, 0.5, 0.1203], ["C", 0.5, 0.8333, 0.1203], ["C", 0.5, 0.3333, 0.1203], ["C", 0.6667, 0.6667, 0.1203], ["C", 0.8333, 0.0, 0.1203], ["C", 0.6667, 0.1667, 0.1203], ["C", 0.8333, 0.5, 0.1203], ["C", 0.0, 0.8333, 0.1203], ["C", 0.0, 0.3333, 0.1203], ["Si", 0.1667, 0.6667, 0.1604], ["Si", 0.3333, 0.0, 0.1604], ["Si", 0.1667, 0.1667, 0.1604], ["Si", 0.3333, 0.5, 0.1604], ["Si", 0.5, 0.8333, 0.1604], ["Si", 0.5, 0.3333, 0.1604], ["Si", 0.6667, 0.6667, 0.1604], ["Si", 0.8333, 0.0, 0.1604], ["Si", 0.6667, 0.1667, 0.1604], ["Si", 0.8333, 0.5, 0.1604], ["Si", 0.0, 0.8333, 0.1604], ["Si", 0.0, 0.3333, 0.1604], ["C", 1.0, 0.5, 0.1736], ["C", 0.1667, 0.8333, 0.1736], ["C", 0.0, 0.0, 0.1736], ["C", 0.1667, 0.3333, 0.1736], ["C", 0.3333, 0.6667, 0.1736], ["C", 0.3333, 0.1667, 0.1736], ["C", 0.5, 0.5, 0.1736], ["C", 0.6667, 0.8333, 0.1736], ["C", 0.5, 1.0, 0.1736], ["C", 0.6667, 0.3333, 0.1736], ["C", 0.8333, 0.6667, 0.1736], ["C", 0.8333, 0.1667, 0.1736], ["Si", 1.0, 0.5, 0.2138], ["Si", 0.1667, 0.8333, 0.2138], ["Si", 0.0, 0.0, 0.2138], ["Si", 0.1667, 0.3333, 0.2138], ["Si", 0.3333, 0.6667, 0.2138], ["Si", 0.3333, 0.1667, 0.2138], ["Si", 0.5, 0.5, 0.2138], ["Si", 0.6667, 0.8333, 0.2138], ["Si", 0.5, 1.0, 0.2138], ["Si", 0.6667, 0.3333, 0.2138], ["Si", 0.8333, 0.6667, 0.2138], ["Si", 0.8333, 0.1667, 0.2138], ["C", 0.1667, 0.6667, 0.2272], ["C", 0.3333, 0.0, 0.2272], ["C", 0.1667, 0.1667, 0.2272], ["C", 0.3333, 0.5, 0.2272], ["C", 0.5, 0.8333, 0.2272], ["C", 0.5, 0.3333, 0.2272], ["C", 0.6667, 0.6667, 0.2272], ["C", 0.8333, 0.0, 0.2272], ["C", 0.6667, 0.1667, 0.2272], ["C", 0.8333, 0.5, 0.2272], ["C", 0.0, 0.8333, 0.2272], ["C", 0.0, 0.3333, 0.2272], ["H", 0.1667, 0.6667, 0.2499], ["H", 0.3333, 0.0, 0.2499], ["H", 0.1667, 0.1667, 0.2499], ["H", 0.3333, 0.5, 0.2499], ["H", 0.5, 0.8333, 0.2499], ["H", 0.5, 0.3333, 0.2499], ["H", 0.6667, 0.6667, 0.2499], ["H", 0.8333, 0.0, 0.2499], ["H", 0.6667, 0.1667, 0.2499], ["H", 0.8333, 0.5, 0.2499], ["H", 0.0, 0.8333, 0.2499], ["H", 0.0, 0.3333, 0.2499], ["Zn", 0.3763, 0.6706, 0.8196], ["Y", 0.9689, 0.0843, 0.8194], ["Y", 0.7767, 0.5848, 0.866], ["O", 0.3375, 0.1819, 0.9648], ["O", 0.5873, 0.9929, 0.8921], ["Y", 0.7095, 0.307, 0.8148], ["Zn", 0.7757, 0.037, 0.8803], ["O", 0.9121, 0.7123, 0.9008], ["Y", 0.6895, 0.5651, 0.7041], ["O", 0.4222, 0.1943, 0.9079], ["O", 0.0754, 0.7843, 0.7748], ["O", 0.9971, 0.0192, 0.7302], ["O", 0.2869, 0.6686, 0.7266], ["O", 0.3417, 0.8156, 0.8072], ["Zn", 0.1014, 0.7524, 0.8956], ["O", 0.0085, 0.502, 0.9656], ["O", 0.3281, 0.6694, 0.6165], ["O", 0.6595, 0.8414, 0.6191], ["O", 0.3029, 0.9567, 0.7212], ["O", 0.9164, 0.6179, 0.7239], ["O", 0.4955, 0.004, 0.9634], ["Zn", 0.4094, 0.8039, 0.8845], ["O", 0.8022, 0.3912, 0.8568], ["O", 0.5763, 0.3484, 0.7276], ["O", 0.826, 0.171, 0.618], ["O", 0.7904, 0.1055, 0.7441], ["O", 0.3389, 0.1725, 0.6156], ["Zn", 0.4868, 0.3448, 0.6327], ["O", 0.2882, 0.8955, 0.8909], ["Zn", 0.936, 0.291, 0.7631], ["O", 0.6609, 0.4457, 0.9044], ["Y", 0.8405, 0.8747, 0.6462], ["Zn", 0.3161, 0.8098, 0.6962], ["O", 0.897, 0.4337, 0.6707], ["Zn", 0.3151, 0.826, 0.6367], ["O", 0.3172, 0.379, 0.74], ["Zn", 0.6272, 0.051, 0.7683], ["Y", 0.6129, 0.2255, 0.8851], ["O", 0.8107, 0.8817, 0.8001], ["Y", 0.1946, 0.5351, 0.9374], ["O", 0.4485, 0.823, 0.6668], ["Zn", 0.0347, 0.8247, 0.8117], ["O", 0.4848, 0.1529, 0.8453], ["O", 0.5462, 0.8467, 0.7544], ["Y", 0.0194, 0.325, 0.6471], ["O", 0.4186, 0.6606, 0.9131], ["Y", 0.8563, 0.5965, 0.7695], ["O", 0.5795, 0.1453, 0.6755], ["O", 0.1587, 0.8393, 0.6167], ["O", 0.9224, 0.1664, 0.8571], ["Y", 0.8978, 0.8443, 0.9343], ["O", 0.6812, 0.8467, 0.9641], ["O", 0.8584, 0.0754, 0.6703], ["Y", 0.4192, 0.6022, 0.6522], ["Y", 0.3031, 0.0025, 0.9364], ["Y", 0.2631, 0.0934, 0.8688], ["O", 0.2016, 0.0673, 0.6769], ["Y", 0.6912, 0.0496, 0.9382], ["O", 0.0513, 0.5607, 0.9067], ["Y", 0.6384, 0.0231, 0.6488], ["O", 0.6674, 0.3362, 0.9637], ["O", 0.5551, 0.3969, 0.671], ["O", 0.2195, 0.4579, 0.6733], ["O", 0.3121, 0.3077, 0.851], ["O", 0.8776, 0.7462, 0.6764], ["Y", 0.9753, 0.6415, 0.6457], ["Y", 0.845, 0.4912, 0.9342], ["Y", 0.0752, 0.8784, 0.7048], ["O", 0.6639, 0.3433, 0.618], ["O", 0.1682, 0.3339, 0.6164], ["Zn", 0.5134, 0.2543, 0.7615], ["O", 0.1757, 0.3521, 0.9654], ["Zn", 0.9037, 0.1359, 0.7089], ["O", 0.0489, 0.2174, 0.7829], ["O", 0.6886, 0.6532, 0.7496], ["O", 0.685, 0.0971, 0.8086], ["Zn", 0.6998, 0.3321, 0.6588], ["O", 0.8589, 0.4008, 0.7795], ["O", 0.5716, 0.3892, 0.7934], ["O", 0.8658, 0.1749, 0.9659], ["O", 0.1637, 0.3664, 0.904], ["O", 0.4946, 0.5136, 0.6166], ["O", 0.8337, 0.6599, 0.964], ["Zn", 0.1836, 0.0294, 0.6377], ["Zn", 0.47, 0.007, 0.8189], ["Zn", 0.4852, 0.5128, 0.7625], ["O", 0.5049, 0.5012, 0.9637], ["Zn", 0.5157, 0.6759, 0.9479], ["O", 0.009, 0.0071, 0.9669], ["Y", 0.7795, 0.8956, 0.7557], ["O", 0.8426, 0.643, 0.819], ["O", 0.0937, 0.9821, 0.8361], ["Y", 0.4249, 0.181, 0.6971], ["Zn", 0.2323, 0.4665, 0.7141], ["O", 0.019, 0.3455, 0.7228], ["O", 0.8464, 0.0019, 0.9155], ["O", 0.8383, 0.6916, 0.6174], ["O", 0.4695, 0.5787, 0.8013], ["Y", 0.0709, 0.177, 0.9335], ["Y", 0.9861, 0.3735, 0.8784], ["Zn", 0.6771, 0.6945, 0.8163], ["Zn", 0.5079, 0.3426, 0.9405], ["O", 0.5975, 0.6107, 0.8547], ["Y", 0.3901, 0.5018, 0.8789], ["O", 0.3509, 0.6799, 0.9676], ["O", 0.3161, 0.6326, 0.8585], ["Zn", 0.4976, 0.7396, 0.7201], ["O", 0.1235, 0.0207, 0.9131], ["O", 0.0108, 0.0057, 0.6169], ["O", 0.1562, 0.7697, 0.6723], ["O", 0.8114, 0.2684, 0.9105], ["O", 0.5705, 0.6744, 0.6913], ["O", 0.455, 0.0699, 0.7755], ["Y", 0.301, 0.8354, 0.7616], ["O", 0.1561, 0.8296, 0.9641], ["Zn", 0.1396, 0.2036, 0.7486], ["Zn", 0.9593, 0.4783, 0.7103], ["Zn", 0.4404, 0.3948, 0.8207], ["O", 0.4837, 0.9953, 0.616], ["O", 0.0061, 0.4947, 0.617]]}, "structure_after_r2scan": {"lattice_angstrom": [[9.228, 5.328, 0.0], [-9.228, 5.328, 0.0], [0.0, 0.0, 47.102]], "sites_fractional": [["Si", 0.0004, 0.4962, 0.5819], ["Si", 0.1622, 0.8323, 0.5811], ["Si", 0.001, 0.002, 0.5815], ["Si", 0.1672, 0.3335, 0.5822], ["Si", 0.3304, 0.665, 0.5816], ["Si", 0.3328, 0.1669, 0.5808], ["Si", 0.4977, 0.5034, 0.5818], ["Si", 0.6629, 0.8334, 0.5829], ["Si", 0.4945, 0.9983, 0.5816], ["Si", 0.6674, 0.3347, 0.5828], ["Si", 0.8318, 0.6692, 0.582], ["Si", 0.8292, 0.1656, 0.5827], ["C", 0.1645, 0.6663, 0.5686], ["C", 0.3296, 0.9987, 0.5682], ["C", 0.1665, 0.1672, 0.5683], ["C", 0.3316, 0.5003, 0.5682], ["C", 0.4981, 0.833, 0.5687], ["C", 0.5006, 0.3357, 0.5691], ["C", 0.6652, 0.6684, 0.569], ["C", 0.8315, 0.9996, 0.5695], ["C", 0.6635, 0.1664, 0.5692], ["C", 0.8338, 0.5013, 0.5694], ["C", 0.998, 0.8342, 0.5682], ["C", 0.9979, 0.33, 0.5686], ["Si", 0.1662, 0.6665, 0.5285], ["Si", 0.3325, 0.9995, 0.5282], ["Si", 0.1664, 0.1667, 0.5283], ["Si", 0.3329, 0.5, 0.5284], ["Si", 0.5, 0.8331, 0.5286], ["Si", 0.5003, 0.3339, 0.5286], ["Si", 0.6663, 0.6672, 0.5286], ["Si", 0.8329, 0.9998, 0.5288], ["Si", 0.6662, 0.1667, 0.5288], ["Si", 0.8334, 0.5001, 0.5289], ["Si", 0.9997, 0.8334, 0.5283], ["Si", 0.9995, 0.3324, 0.5286], ["C", 0.1667, 0.5, 0.5151], ["C", 0.3333, 0.8333, 0.5151], ["C", 0.1667, 1.0, 0.5151], ["C", 0.3333, 0.3333, 0.5151], ["C", 0.5, 0.6667, 0.5151], ["C", 0.5, 0.1667, 0.5151], ["C", 0.6667, 0.5, 0.5151], ["C", 0.8333, 0.8333, 0.5151], ["C", 0.6667, 1.0, 0.5151], ["C", 0.8333, 0.3333, 0.5151], ["C", 0.0, 0.6667, 0.5151], ["C", 0.0, 0.1667, 0.5151], ["Si", 0.1667, 0.5, 0.4749], ["Si", 0.3333, 0.8333, 0.4749], ["Si", 0.1667, 1.0, 0.4749], ["Si", 0.3333, 0.3333, 0.4749], ["Si", 0.5, 0.6667, 0.4749], ["Si", 0.5, 0.1667, 0.4749], ["Si", 0.6667, 0.5, 0.4749], ["Si", 0.8333, 0.8333, 0.4749], ["Si", 0.6667, 1.0, 0.4749], ["Si", 0.8333, 0.3333, 0.4749], ["Si", 0.0, 0.6667, 0.4749], ["Si", 0.0, 0.1667, 0.4749], ["C", 0.1667, 0.6667, 0.4615], ["C", 0.3333, 0.0, 0.4615], ["C", 0.1667, 0.1667, 0.4615], ["C", 0.3333, 0.5, 0.4615], ["C", 0.5, 0.8333, 0.4615], ["C", 0.5, 0.3333, 0.4615], ["C", 0.6667, 0.6667, 0.4615], ["C", 0.8333, 0.0, 0.4615], ["C", 0.6667, 0.1667, 0.4615], ["C", 0.8333, 0.5, 0.4615], ["C", 0.0, 0.8333, 0.4615], ["C", 0.0, 0.3333, 0.4615], ["Si", 0.1667, 0.6667, 0.4214], ["Si", 0.3333, 0.0, 0.4214], ["Si", 0.1667, 0.1667, 0.4214], ["Si", 0.3333, 0.5, 0.4214], ["Si", 0.5, 0.8333, 0.4214], ["Si", 0.5, 0.3333, 0.4214], ["Si", 0.6667, 0.6667, 0.4214], ["Si", 0.8333, 0.0, 0.4214], ["Si", 0.6667, 0.1667, 0.4214], ["Si", 0.8333, 0.5, 0.4214], ["Si", 0.0, 0.8333, 0.4214], ["Si", 0.0, 0.3333, 0.4214], ["C", 1.0, 0.5, 0.4082], ["C", 0.1667, 0.8333, 0.4082], ["C", 0.0, 0.0, 0.4082], ["C", 0.1667, 0.3333, 0.4082], ["C", 0.3333, 0.6667, 0.4082], ["C", 0.3333, 0.1667, 0.4082], ["C", 0.5, 0.5, 0.4082], ["C", 0.6667, 0.8333, 0.4082], ["C", 0.5, 1.0, 0.4082], ["C", 0.6667, 0.3333, 0.4082], ["C", 0.8333, 0.6667, 0.4082], ["C", 0.8333, 0.1667, 0.4082], ["Si", 1.0, 0.5, 0.368], ["Si", 0.1667, 0.8333, 0.368], ["Si", 0.0, 0.0, 0.368], ["Si", 0.1667, 0.3333, 0.368], ["Si", 0.3333, 0.6667, 0.368], ["Si", 0.3333, 0.1667, 0.368], ["Si", 0.5, 0.5, 0.368], ["Si", 0.6667, 0.8333, 0.368], ["Si", 0.5, 1.0, 0.368], ["Si", 0.6667, 0.3333, 0.368], ["Si", 0.8333, 0.6667, 0.368], ["Si", 0.8333, 0.1667, 0.368], ["C", 0.1667, 0.6667, 0.3546], ["C", 0.3333, 0.0, 0.3546], ["C", 0.1667, 0.1667, 0.3546], ["C", 0.3333, 0.5, 0.3546], ["C", 0.5, 0.8333, 0.3546], ["C", 0.5, 0.3333, 0.3546], ["C", 0.6667, 0.6667, 0.3546], ["C", 0.8333, 0.0, 0.3546], ["C", 0.6667, 0.1667, 0.3546], ["C", 0.8333, 0.5, 0.3546], ["C", 0.0, 0.8333, 0.3546], ["C", 0.0, 0.3333, 0.3546], ["H", 0.1667, 0.6667, 0.3319], ["H", 0.3333, 0.0, 0.3319], ["H", 0.1667, 0.1667, 0.3319], ["H", 0.3333, 0.5, 0.3319], ["H", 0.5, 0.8333, 0.3319], ["H", 0.5, 0.3333, 0.3319], ["H", 0.6667, 0.6667, 0.3319], ["H", 0.8333, 0.0, 0.3319], ["H", 0.6667, 0.1667, 0.3319], ["H", 0.8333, 0.5, 0.3319], ["H", 0.0, 0.8333, 0.3319], ["H", 0.0, 0.3333, 0.3319], ["Si", 0.0024, 0.4987, 0.0003], ["Si", 0.1622, 0.829, 0.9989], ["Si", 0.0011, 0.9987, 0.0016], ["Si", 0.169, 0.3358, 0.0004], ["Si", 0.3362, 0.6689, 0.0013], ["Si", 0.3318, 0.1671, 0.9993], ["Si", 0.5005, 0.4968, 0.9991], ["Si", 0.6709, 0.8345, 0.0001], ["Si", 0.4997, 0.9996, 0.999], ["Si", 0.6666, 0.3303, 0.9991], ["Si", 0.833, 0.662, 0.9992], ["Si", 0.8415, 0.169, 0.0006], ["C", 0.1677, 0.6668, 0.0133], ["C", 0.3319, 0.9988, 0.0119], ["C", 0.1677, 0.1678, 0.0134], ["C", 0.3366, 0.5008, 0.0134], ["C", 0.5038, 0.8358, 0.0131], ["C", 0.5004, 0.3315, 0.0126], ["C", 0.6671, 0.665, 0.0123], ["C", 0.8348, 0.9993, 0.0139], ["C", 0.6687, 0.1654, 0.0123], ["C", 0.8335, 0.4971, 0.0128], ["C", 0.9982, 0.8297, 0.0133], ["C", 0.0036, 0.335, 0.0142], ["Si", 0.1665, 0.6668, 0.0534], ["Si", 0.3329, 0.9997, 0.0528], ["Si", 0.1671, 0.1671, 0.0535], ["Si", 0.334, 0.4999, 0.0534], ["Si", 0.501, 0.8342, 0.0534], ["Si", 0.5, 0.333, 0.0531], ["Si", 0.6666, 0.6663, 0.053], ["Si", 0.8331, 0.9996, 0.0537], ["Si", 0.6669, 0.1664, 0.0529], ["Si", 0.8332, 0.4993, 0.0531], ["Si", 0.9995, 0.8321, 0.0533], ["Si", 0.0007, 0.3337, 0.0537], ["C", 0.1667, 0.5, 0.0667], ["C", 0.3333, 0.8333, 0.0667], ["C", 0.1667, 1.0, 0.0667], ["C", 0.3333, 0.3333, 0.0667], ["C", 0.5, 0.6667, 0.0667], ["C", 0.5, 0.1667, 0.0667], ["C", 0.6667, 0.5, 0.0667], ["C", 0.8333, 0.8333, 0.0667], ["C", 0.6667, 1.0, 0.0667], ["C", 0.8333, 0.3333, 0.0667], ["C", 0.0, 0.6667, 0.0667], ["C", 0.0, 0.1667, 0.0667], ["Si", 0.1667, 0.5, 0.1069], ["Si", 0.3333, 0.8333, 0.1069], ["Si", 0.1667, 1.0, 0.1069], ["Si", 0.3333, 0.3333, 0.1069], ["Si", 0.5, 0.6667, 0.1069], ["Si", 0.5, 0.1667, 0.1069], ["Si", 0.6667, 0.5, 0.1069], ["Si", 0.8333, 0.8333, 0.1069], ["Si", 0.6667, 1.0, 0.1069], ["Si", 0.8333, 0.3333, 0.1069], ["Si", 0.0, 0.6667, 0.1069], ["Si", 0.0, 0.1667, 0.1069], ["C", 0.1667, 0.6667, 0.1203], ["C", 0.3333, 0.0, 0.1203], ["C", 0.1667, 0.1667, 0.1203], ["C", 0.3333, 0.5, 0.1203], ["C", 0.5, 0.8333, 0.1203], ["C", 0.5, 0.3333, 0.1203], ["C", 0.6667, 0.6667, 0.1203], ["C", 0.8333, 0.0, 0.1203], ["C", 0.6667, 0.1667, 0.1203], ["C", 0.8333, 0.5, 0.1203], ["C", 0.0, 0.8333, 0.1203], ["C", 0.0, 0.3333, 0.1203], ["Si", 0.1667, 0.6667, 0.1604], ["Si", 0.3333, 0.0, 0.1604], ["Si", 0.1667, 0.1667, 0.1604], ["Si", 0.3333, 0.5, 0.1604], ["Si", 0.5, 0.8333, 0.1604], ["Si", 0.5, 0.3333, 0.1604], ["Si", 0.6667, 0.6667, 0.1604], ["Si", 0.8333, 0.0, 0.1604], ["Si", 0.6667, 0.1667, 0.1604], ["Si", 0.8333, 0.5, 0.1604], ["Si", 0.0, 0.8333, 0.1604], ["Si", 0.0, 0.3333, 0.1604], ["C", 1.0, 0.5, 0.1736], ["C", 0.1667, 0.8333, 0.1736], ["C", 0.0, 0.0, 0.1736], ["C", 0.1667, 0.3333, 0.1736], ["C", 0.3333, 0.6667, 0.1736], ["C", 0.3333, 0.1667, 0.1736], ["C", 0.5, 0.5, 0.1736], ["C", 0.6667, 0.8333, 0.1736], ["C", 0.5, 1.0, 0.1736], ["C", 0.6667, 0.3333, 0.1736], ["C", 0.8333, 0.6667, 0.1736], ["C", 0.8333, 0.1667, 0.1736], ["Si", 1.0, 0.5, 0.2138], ["Si", 0.1667, 0.8333, 0.2138], ["Si", 0.0, 0.0, 0.2138], ["Si", 0.1667, 0.3333, 0.2138], ["Si", 0.3333, 0.6667, 0.2138], ["Si", 0.3333, 0.1667, 0.2138], ["Si", 0.5, 0.5, 0.2138], ["Si", 0.6667, 0.8333, 0.2138], ["Si", 0.5, 1.0, 0.2138], ["Si", 0.6667, 0.3333, 0.2138], ["Si", 0.8333, 0.6667, 0.2138], ["Si", 0.8333, 0.1667, 0.2138], ["C", 0.1667, 0.6667, 0.2272], ["C", 0.3333, 0.0, 0.2272], ["C", 0.1667, 0.1667, 0.2272], ["C", 0.3333, 0.5, 0.2272], ["C", 0.5, 0.8333, 0.2272], ["C", 0.5, 0.3333, 0.2272], ["C", 0.6667, 0.6667, 0.2272], ["C", 0.8333, 0.0, 0.2272], ["C", 0.6667, 0.1667, 0.2272], ["C", 0.8333, 0.5, 0.2272], ["C", 0.0, 0.8333, 0.2272], ["C", 0.0, 0.3333, 0.2272], ["H", 0.1667, 0.6667, 0.2499], ["H", 0.3333, 0.0, 0.2499], ["H", 0.1667, 0.1667, 0.2499], ["H", 0.3333, 0.5, 0.2499], ["H", 0.5, 0.8333, 0.2499], ["H", 0.5, 0.3333, 0.2499], ["H", 0.6667, 0.6667, 0.2499], ["H", 0.8333, 0.0, 0.2499], ["H", 0.6667, 0.1667, 0.2499], ["H", 0.8333, 0.5, 0.2499], ["H", 0.0, 0.8333, 0.2499], ["H", 0.0, 0.3333, 0.2499], ["Zn", 0.373, 0.6466, 0.8184], ["Y", 0.965, 0.0563, 0.8206], ["Y", 0.7719, 0.558, 0.8661], ["O", 0.328, 0.1724, 0.9639], ["O", 0.5849, 0.9721, 0.8932], ["Y", 0.6923, 0.2714, 0.815], ["Zn", 0.7731, 0.0169, 0.8812], ["O", 0.9039, 0.6942, 0.9007], ["Y", 0.6765, 0.5394, 0.7036], ["O", 0.4152, 0.1804, 0.9077], ["O", 0.0589, 0.7532, 0.7742], ["O", 0.9841, 0.9899, 0.7296], ["O", 0.2717, 0.6418, 0.7274], ["O", 0.3243, 0.783, 0.8068], ["Zn", 0.0951, 0.7365, 0.896], ["O", 0.0077, 0.4974, 0.9654], ["O", 0.326, 0.6627, 0.6162], ["O", 0.6612, 0.8365, 0.6185], ["O", 0.2919, 0.931, 0.7213], ["O", 0.9022, 0.5858, 0.7233], ["O", 0.4982, 1.0, 0.9635], ["Zn", 0.4075, 0.7827, 0.8851], ["O", 0.7903, 0.3623, 0.8566], ["O", 0.5559, 0.3226, 0.7283], ["O", 0.8198, 0.1616, 0.6176], ["O", 0.7722, 0.0699, 0.7438], ["O", 0.3371, 0.1675, 0.6158], ["Zn", 0.4879, 0.3402, 0.6321], ["O", 0.2861, 0.8735, 0.8926], ["Zn", 0.9179, 0.2542, 0.7629], ["O", 0.6564, 0.4259, 0.9044], ["Y", 0.8384, 0.8598, 0.6451], ["Zn", 0.3041, 0.7811, 0.6962], ["O", 0.888, 0.4132, 0.6698], ["Zn", 0.3099, 0.8159, 0.6364], ["O", 0.2999, 0.3499, 0.7406], ["Zn", 0.6108, 0.0135, 0.769], ["Y", 0.6049, 0.2023, 0.8858], ["O", 0.808, 0.8507, 0.8014], ["Y", 0.1891, 0.5212, 0.9375], ["O", 0.4394, 0.8036, 0.6666], ["Zn", 0.0146, 0.7928, 0.8111], ["O", 0.4727, 0.1211, 0.8461], ["O", 0.5367, 0.8118, 0.756], ["Y", 0.0094, 0.3076, 0.646], ["O", 0.4156, 0.638, 0.9129], ["Y", 0.8426, 0.5603, 0.7686], ["O", 0.5757, 0.1244, 0.6759], ["O", 0.1539, 0.8305, 0.6169], ["O", 0.9132, 0.1446, 0.8565], ["Y", 0.902, 0.8341, 0.9347], ["O", 0.6779, 0.8388, 0.9641], ["O", 0.8509, 0.0562, 0.6697], ["Y", 0.3992, 0.5789, 0.6518], ["Y", 0.3077, 0.989, 0.9372], ["Y", 0.255, 0.0667, 0.8692], ["O", 0.1934, 0.0425, 0.6765], ["Y", 0.695, 0.0378, 0.9391], ["O", 0.0428, 0.5414, 0.9059], ["Y", 0.6323, 0.0025, 0.6483], ["O", 0.6628, 0.3287, 0.9639], ["O", 0.5459, 0.3709, 0.6712], ["O", 0.2031, 0.4366, 0.6742], ["O", 0.2942, 0.2766, 0.851], ["O", 0.864, 0.7245, 0.6765], ["Y", 0.9647, 0.6223, 0.645], ["Y", 0.8397, 0.478, 0.935], ["Y", 0.0642, 0.8532, 0.7041], ["O", 0.6657, 0.3422, 0.6178], ["O", 0.1715, 0.335, 0.6166], ["Zn", 0.4972, 0.219, 0.7614], ["O", 0.173, 0.3445, 0.9654], ["Zn", 0.8848, 0.1059, 0.7086], ["O", 0.0274, 0.1747, 0.7823], ["O", 0.679, 0.624, 0.75], ["O", 0.6662, 0.0602, 0.8092], ["Zn", 0.69, 0.308, 0.6578], ["O", 0.8414, 0.3632, 0.7797], ["O", 0.5551, 0.3543, 0.7936], ["O", 0.8617, 0.1721, 0.9664], ["O", 0.1589, 0.3496, 0.904], ["O", 0.4946, 0.5091, 0.6168], ["O", 0.8309, 0.6511, 0.9641], ["Zn", 0.1809, 0.0197, 0.6367], ["Zn", 0.4529, 0.9728, 0.8193], ["Zn", 0.4752, 0.4758, 0.7621], ["O", 0.501, 0.4929, 0.9636], ["Zn", 0.5111, 0.6681, 0.9485], ["O", 0.0035, 0.9984, 0.9671], ["Y", 0.7732, 0.8673, 0.7568], ["O", 0.8291, 0.607, 0.8181], ["O", 0.0829, 0.9473, 0.837], ["Y", 0.4154, 0.155, 0.6963], ["Zn", 0.2171, 0.4377, 0.7148], ["O", 0.0027, 0.3144, 0.7232], ["O", 0.8563, 0.9968, 0.9159], ["O", 0.8377, 0.6846, 0.6169], ["O", 0.4609, 0.5501, 0.8003], ["Y", 0.0869, 0.1658, 0.9344], ["Y", 0.9762, 0.3487, 0.8792], ["Zn", 0.6669, 0.6577, 0.8148], ["Zn", 0.5043, 0.3324, 0.9408], ["O", 0.5807, 0.5569, 0.8524], ["Y", 0.3799, 0.4738, 0.8793], ["O", 0.3453, 0.6748, 0.9667], ["O", 0.3247, 0.6165, 0.858], ["Zn", 0.4822, 0.7071, 0.7218], ["O", 0.1229, 0.9989, 0.9131], ["O", 0.0081, 0.0023, 0.6168], ["O", 0.1449, 0.7452, 0.6722], ["O", 0.8041, 0.2509, 0.9109], ["O", 0.5447, 0.6368, 0.6924], ["O", 0.4411, 0.0374, 0.7759], ["Y", 0.2827, 0.8052, 0.7614], ["O", 0.1506, 0.8241, 0.9641], ["Zn", 0.125, 0.173, 0.748], ["Zn", 0.9502, 0.4503, 0.709], ["Zn", 0.4347, 0.3731, 0.8223], ["O", 0.4806, 0.9883, 0.6162], ["O", 0.0044, 0.4862, 0.6166]]}, "definitions": "The barrier for holes is the channel's valence edge less the insulator's, and that for electrons is the insulator's conduction edge less the channel's. By our own rule, the glass's valence edge passes over one filled level for every 20 anions, which in oxides usually puts it 0.2 to 0.7 eV under the highest, and with nitrogen can put it further. Its conduction edge passes over up to as many empty levels that are spread over fewer than ten atoms.", "run_times": ["r²SCAN and HSE06 on the channel's crystal (8 atoms): 8 s on 16 vCPUs (Intel Xeon).", "melt, quench and vibrations of the glass with PET-MAD, 6 runs (117 atoms): 1,657 to 2,624 s each on 4 vCPUs (AMD EPYC).", "r²SCAN relaxation of the glass in the DFT code, 6 runs (117 atoms): 136 to 1,255 s each on 16 vCPUs (AMD EPYC, Intel Xeon).", "levels of the glass in the DFT code, once with HSE06 and twice with dielectric-dependent PBE0, 6 runs (117 atoms): 314 to 1,320 s each on 16 vCPUs (AMD EPYC, Intel Xeon).", "melt and quench of the insulator on the channel with PET-MAD, 10 runs (288 atoms): 622 to 1,506 s each on 16 vCPUs (AMD EPYC, Intel Xeon).", "r²SCAN relaxation of the stack in the DFT code, 10 runs (384 atoms): 258 to 739 s each on 16 vCPUs (AMD EPYC, Intel Xeon)."]}